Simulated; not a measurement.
{"formula": "NbCoRhCu", "space_group": "F-43m", "property": "plasma frequency and Fermi velocity", "method": {"name": "r²SCAN", "program": "The DFT code and BoltzTraP2 26.3.1", "known_error": "In our tests on 28 metals, its plasma frequencies missed the measured ones by 13% in the median and were mostly too high, most of all in the magnets Fe and FeSn, at 1.7 and 2.6 times the measured."}, "notes": ["BoltzTraP2 interpolated the bands from 189 irreducible k-points. The sums over the Fermi surface are at 300 K, without spin–orbit coupling, averaged over magnetic domains. The plasma frequency is Drude's, unscreened. All electrons are taken to have one mean free path λ, which isn't calculated. Correlations that make electrons heavier are left out.", "These are the figures of the magnetic order that is given, and can change much with that order.", "The remaining notes are on the crystal's structure and ground state.", "r²SCAN puts the magnetic metals Cr, Fe and Co too low in energy beside many of their compounds, so one that has been made can seem unstable, most of all where that element is among its competing phases.", "r²SCAN can give a metal moments that are too large, or that the real one lacks, and can choose the wrong order."], "caution": "The crystal's structure or ground state is in some doubt; see the notes after the results.", "structure": {"cell": {"a": 6.003}, "sites": [["Nb", "4a", 0, 0, 0], ["Co", "4c", 0.25, 0.25, 0.25], ["Rh", "4d", 0.75, 0.75, 0.75], ["Cu", "4b", 0.5, 0.5, 0.5]], "relaxed_in": "r²SCAN", "starting_structure": "a calculated one from the Alexandria database"}, "values": {"plasma_frequency_eV": 3.9, "rms_fermi_velocity_1e5_m_per_s": 4.87, "resistivity_times_mean_free_path_1e-16_ohm_m2": 16.4}, "ground_state": {"method": "r²SCAN", "program": "dft", "energy_above_hull_meV_per_atom": 65, "magnetic_order": "antiferromagnetic"}, "notes_on_the_results": {"notes": ["On their own k-mesh, these sums have 0.33 states per eV and atom at the Fermi level.", "The remaining notes are on the crystal's structure and ground state.", "In its magnetic order, a distortion strains the crystal by up to 2.6%, which is averaged out in the structure that is given."]}, "run_times": {"this_property": ["r²SCAN single point with band energies, 3 runs (8 atoms, 810 k-points, spin-polarised): from 18 s (bands at 75 k-points) to 37 s (bands at 320 k-points) on 16 vCPUs (AMD EPYC), summing to 82 s.", "BoltzTraP2, band interpolation and Boltzmann transport, 2 runs (8 atoms, 10 bands): 6 s (75 irreducible k-points) and 8 s (189 irreducible k-points) on 4 vCPUs (Intel Xeon).", "Together these used 23 vCPU-minutes."]}}